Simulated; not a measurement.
{"formula": "Sr2CaN", "space_group": "Immm", "property": "plasma frequency and Fermi velocity", "method": {"name": "r²SCAN+rVV10", "program": "The DFT code and BoltzTraP2 26.3.1", "known_error": "In our tests on 28 metals, its plasma frequencies missed the measured ones by 13% in the median and were mostly too high, most of all in the magnets Fe and FeSn, at 1.7 and 2.6 times the measured."}, "notes": ["BoltzTraP2 interpolated the bands from 312 irreducible k-points. The sums over the Fermi surface are at 300 K, without spin–orbit coupling. The plasma frequency is Drude's, unscreened. All electrons are taken to have one mean free path λ, which isn't calculated. Correlations that make electrons heavier are left out.", "These are the figures of the magnetic order that is given, and can change much with that order."], "caution": "The crystal's structure or ground state is in some doubt; see the notes after the results.", "values": {"plasma_frequency_eV": 2.6, "rms_fermi_velocity_1e5_m_per_s": 3.92, "resistivity_times_mean_free_path_1e-16_ohm_m2": 30.5, "lowest_plasma_frequency_eV": 2.43, "highest_plasma_frequency_eV": 2.71, "resistivity_times_mean_free_path_along_best_axis_1e-16_ohm_m2": 28.7, "resistivity_times_mean_free_path_along_worst_axis_1e-16_ohm_m2": 34.0, "spin_polarisation_of_current_percent": -18}, "structure": {"cell": {"a": 3.92, "b": 4.967, "c": 13.244}, "sites": [["Sr", "4i", 0, 0, 0.3682], ["Ca", "2a", 0, 0, 0], ["N", "2d", 0.5, 0, 0.5]], "relaxed_in": "r²SCAN+rVV10", "starting_structure": "a calculated one from the Alexandria database"}, "ground_state": {"method": "r²SCAN+rVV10", "program": "dft", "energy_above_hull_meV_per_atom": 91, "magnetic_order": "ferromagnetic", "kind_of_order_is_decided_in_this_method": false}, "notes_on_the_results": {"notes": ["The plasma frequency is 2.71 eV along a, 2.66 along c and 2.43 along b, with a root mean square of 2.60.", "The resistivity times λ is 28.7 × 10⁻¹⁶ Ω m² along a, 29.1 along c and 34.0 along b, with a harmonic mean of 30.5.", "The mean plasma frequency is 1.67 eV for the majority spin and 2.00 eV for the minority spin, which add in squares. In these sums the two spins have 0.29 and 0.25 states per eV and atom, with root-mean-square velocities of 3.42 and 4.43 × 10⁵ m/s. With one relaxation time, the current's spin polarisation is 18%, in favour of the minority spin.", "The remaining notes are on the crystal's structure and ground state.", "The magnetic order is undecided, since no order with opposed spins was tried. DFT often gives a metal weak moments that the real one lacks, so this one's may not be real."]}, "run_times": {"this_property": ["r²SCAN+rVV10 single point with band energies, 3 runs (4 atoms, 1,875 k-points, spin-polarised): from 20 s (bands at 110 k-points) to 26 s (bands at 312 k-points) on 16 vCPUs (AMD EPYC), summing to 71 s.", "BoltzTraP2, band interpolation and Boltzmann transport, 2 runs (4 atoms): 4 s (5 bands, 110 irreducible k-points) and 4 s (6 bands, 312 irreducible k-points) on 4 vCPUs (Intel Xeon).", "Together these used 19 vCPU-minutes."]}}